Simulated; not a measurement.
{"formula": "NaSi", "space_group": "C2/c", "property": "Seebeck coefficient against doping and temperature", "of": {"carriers": "holes"}, "method": {"name": "Boltzmann equation at a constant relaxation time, on r²SCAN's bands with spin–orbit coupling", "program": "The DFT code and BoltzTraP2 26.3.1", "known_error": "In our only tests with gaps over 1 eV in r²SCAN, on three oxides and TiCoSb, whose gaps reach 2.2 eV, it fell short of all 14 measured coefficients, typically by a third. Our checks add no k-points between the lines that a note describes, so a value can occasionally be off by several times what they show, above all where many bands cross near an edge, as in a supercell."}, "notes": ["Each mass is that of one parabolic band with as many holes and the same conductivity or Seebeck coefficient.", "While one sign of carrier conducts, the coefficient depends on how the relaxation time changes with energy, and not on its length. The second set of values has scattering in proportion to the density of states, which in doped crystals missed measurements by more, nearly always falling short, and sometimes had the wrong sign.", "The highest power factor is sought among the dopings of 10¹⁷ to 10²¹ per cm³ that give the coefficient the carriers' own sign, and leave the Fermi level within 0.5 eV of the gap.", "Doping only moves the Fermi level in the static crystal's bands, which is crude at 10²¹ per cm³. Phonon drag and polarons are left out, and whether the crystal can be so doped or so heated isn't calculated.", "The remaining notes are on the crystal's structure and ground state.", "The gap in r²SCAN is typically 20 to 30% too narrow, by our tests."], "caution": "Some of these results are doubtful; see the notes after them.", "values": {"net_doping_per_cm3": [1e+18, 1e+19, 1e+20, 1e+21], "seebeck_coefficient_microvolt_per_K": {"300 K": [601, 403, 207, 64], "600 K": [678, 480, 284, 108], "900 K": [719, 523, 326, 137]}, "seebeck_coefficient_with_scattering_by_density_of_states_microvolt_per_K": {"300 K": [581, 383, 186, 22], "600 K": [642, 444, 246, 69], "900 K": [679, 484, 287, 101]}, "seebeck_coefficient_by_axis_microvolt_per_K": {"best conducting": {"300 K": [604, 406, 210, 64], "600 K": [679, 481, 284, 104], "900 K": [718, 520, 322, 129]}, "second": {"300 K": [584, 386, 186, 29], "600 K": [645, 446, 249, 96], "900 K": [698, 505, 310, 164]}, "third": {"300 K": [626, 430, 255, 157], "600 K": [814, 616, 420, 203], "900 K": [820, 646, 445, 207]}}, "conductivity_over_relaxation_time_1e18_per_ohm_m_s": {"300 K": [0.037, 0.37, 3.6, 29], "600 K": [0.032, 0.32, 3.1, 26], "900 K": [0.027, 0.27, 2.7, 23]}, "conductivity_over_relaxation_time_by_axis_1e18_per_ohm_m_s": {"best conducting": {"300 K": [0.094, 0.93, 9.2, 77], "600 K": [0.082, 0.82, 8.1, 69], "900 K": [0.071, 0.71, 7.0, 60]}, "second": {"300 K": [0.016, 0.16, 1.5, 6.7], "600 K": [0.011, 0.11, 1.1, 6.6], "900 K": [0.0085, 0.084, 0.81, 6.4]}, "third": {"300 K": [0.0011, 0.01, 0.1, 2.3], "600 K": [0.0019, 0.019, 0.2, 3.3], "900 K": [0.0031, 0.031, 0.32, 3.9]}}, "undoped_seebeck_coefficient_microvolt_per_K": {"900 K": -280}, "undoped_seebeck_coefficient_with_scattering_by_density_of_states_microvolt_per_K": {"900 K": -442}, "undoped_seebeck_coefficient_by_axis_microvolt_per_K": {"best conducting": {"900 K": 226}, "second": {"900 K": -916}, "third": {"900 K": -622}}, "undoped_conductivity_over_relaxation_time_1e18_per_ohm_m_s": {"900 K": 0.0018}, "undoped_conductivity_over_relaxation_time_by_axis_1e18_per_ohm_m_s": {"best conducting": {"900 K": 0.0028}, "second": {"900 K": 0.0017}, "third": {"900 K": 0.0009}}, "undoped_carriers_of_each_sign_per_cm3": {"900 K": 2.4e+16}, "fermi_level_below_the_valence_band_top_eV": {"300 K": [-0.13, -0.07, 0.0, 0.14], "600 K": [-0.3, -0.18, -0.06, 0.12], "900 K": [-0.49, -0.32, -0.13, 0.09]}, "conductivity_mass_in_electron_masses": {"300 K": [0.76, 0.77, 0.78, 0.99], "600 K": [0.88, 0.89, 0.9, 1.1], "900 K": [1.0, 1.0, 1.0, 1.2]}, "seebeck_mass_in_electron_masses": {"300 K": [2.3, 2.3, 2.2, 2.2], "600 K": [2.1, 2.1, 2.1, 2.0], "900 K": [1.9, 1.9, 1.9, 1.8]}, "highest_power_factor_over_relaxation_time_1e10_W_per_m_K2_s": {"300 K": 16, "600 K": 35, "900 K": 47}, "doping_at_that_power_factor_per_cm3": {"300 K": 2e+20, "600 K": 5e+20, "900 K": 6e+20}, "seebeck_coefficient_at_that_power_factor_microvolt_per_K": {"300 K": 167, "600 K": 161, "900 K": 176}, "gap_of_these_bands_eV": 1.49}, "structure": {"cell": {"a": 12.096, "b": 6.43, "c": 11.062, "beta": 118.26}, "sites": [["Na", "8f", 0.1348, 0.0907, 0.4563], ["Na", "8f", 0.1455, 0.3358, 0.1439], ["Si", "8f", 0.0644, 0.1973, 0.6912], ["Si", "8f", 0.0951, 0.4557, 0.8583]], "relaxed_in": "r²SCAN", "starting_structure": "a measured one from the Crystallography Open Database"}, "ground_state": {"method": "r²SCAN", "program": "dft", "energy_above_hull_meV_per_atom": 0, "magnetic_order": "none"}, "notes_on_the_results": {"notes": ["The bands have a gap of 1.49 eV, against a gap of 1.50 eV without spin–orbit coupling.", "Within 0.3 eV of their top, the valence bands have maxima at a point near k = (0.21, 0.49, −0.21) (2 valleys) and at the zone-boundary point k = (1, 0, 0) (one valley, 0.12 eV lower). Here k is in the reciprocal axes of the conventional cell. Valleys with a barrier of under 15 meV between them count as one. Where two bands cross, the interpolation can make the crossing look like a valley.", "The sums count the calculated bands' states within 1.2 eV of the band edges, with BoltzTraP2's limit on the Fermi function's argument (fd._FD_XMAX) set to 60. For the second set, our script finds the mean squared velocity at each energy in bins of 0.005 meV, on up to eight randomly shifted k-meshes.", "BoltzTraP2 interpolated the bands from 1,082 k-points that symmetry leaves distinct, and misses further points near the edges by about 1 meV. The crystal's lattice planes lie up to 9.7 Å apart, so each k-point near a band edge was put on a line of 12 across the zone, at right angles to those planes. As a check, the sums were repeated with lines of half as many, and with a Fourier series that is smoother from one line to the next, each time with other random shifts. That changes the given tables of Seebeck coefficients and conductivities by 2% or less, with a coefficient's size taken as at least 86 μV/K and at most 500.", "The undoped values hang on the gap, and the coefficient above all on the assumption that electrons and holes have the same relaxation time. At 900 K they hold only for a perfect crystal, since a real one's defects can outnumber so few carriers. At 300 and 600 K so few carriers cross the gap that they aren't given.", "The values without an axis are for grains of all orientations side by side. In so low a symmetry the axes are the conductivity's principal ones, which are found anew at each doping and temperature. It can conduct under 5% as well along the third as it does at best, so the coefficient there is of little use, and a few carriers of the other sign can set it."]}, "run_times": {"this_property": ["r²SCAN+SOC single point with band energies, 4 runs (16 atoms, 24 k-points): from 5 s (bands at 5 k-points) to 40 s (bands at 262 k-points) on 16 vCPUs, summing to 91 s.", "r²SCAN+SOC single point with band energies, 3 runs (16 atoms, 24 k-points): from 2.1 min (bands at 213 k-points) to 2.8 min (bands at 212 k-points) on 16 vCPUs (Intel Xeon), summing to 7.2 min.", "BoltzTraP2, band interpolation and Boltzmann transport, 3 runs (16 atoms, 13 bands): from 35 s to 42 s (both of those: 1,082 irreducible k-points) on 4 vCPUs (AMD EPYC), summing to 2.0 min.", "BoltzTraP2, band interpolation and search for valleys (16 atoms, 13 bands, 451 irreducible k-points): 9 s on 4 vCPUs (AMD EPYC).", "Together these used 2.5 vCPU-hours."]}}